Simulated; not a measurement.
{"formula": "Sm2Fe2O3Se2", "space_group": "I4/mmm", "property": "magnetic ordering temperature, exchange couplings and magnons", "method": {"name": "r²SCAN fit to collinear orders' energies, with a classical Monte Carlo", "program": "Our DFT code and UppASD 6.0.2", "known_error": "On insulators in our tests, it came within a quarter of the measured ordering temperature for 8 of 17, and was mostly too high."}, "notes": ["The couplings are from the energies of collinear orders, with the relaxed crystal held. 13 runs were made, in cells of up to 36 atoms. The k-meshes have 32 to 128 points.", "The Curie–Weiss temperature is much rougher than an ordering temperature, and can have the wrong sign where couplings compete.", "A coupling's neighbours are the number of such pairs that an atom of its first site has, on average.", "With the same couplings, quantum spins S would have mean-field and Curie–Weiss temperatures (S + 1)/S times as large as these classical ones.", "For Cr, Mn, Fe and Ni, r²SCAN's couplings are about 1.2 to 2.2 times too strong (judging by Alaei et al., arXiv:2504.15764). Classical spins order too low, which partly hides that in the temperature.", "The remaining notes are on the crystal's structure and ground state.", "Sm is calculated as trivalent, with its 4f electrons held in the core, so their moment and levels are left out. Its PAW file is pslibrary's, regenerated with an added f projector that was set by agreement with VASP.", "Sm's empty 4f level may really lie below the conduction band, and narrow the gap.", "r²SCAN can choose the wrong magnetic order, or give one to a crystal that really has none.", "r²SCAN puts the magnetic metals Cr, Fe and Co too low in energy beside many of their compounds, so this crystal's energy above the hull may be too high."], "caution": "Some of these results are doubtful; see the notes after them.", "values": {"neel_temperature_without_4f_moments_K": 92, "mean_field_temperature_without_4f_moments_K": 251, "curie_weiss_temperature_without_4f_moments_K": -81, "model_keeps_the_order": true, "magnon_bandwidth_meV": 46, "fastest_magnon_speed_km_per_s": 12, "mean_spins_with_what_they_induce_μB": {"Fe": 4.0}, "chief_couplings": [{"pair": "Fe–Fe", "distance_Å": 2.82, "neighbours": 4, "spins": "half opposed", "J_meV": -2.2}, {"pair": "Fe–Fe", "distance_Å": 3.98, "neighbours": 2, "spins": "opposed", "J_meV": -22.4}, {"pair": "Fe–Fe", "distance_Å": 3.98, "neighbours": 2, "spins": "parallel", "J_meV": 13.2}, {"pair": "Fe–Fe", "distance_Å": 5.64, "neighbours": 4, "spins": "opposed", "J_meV": 1.6}]}, "structure": {"cell": {"a": 3.985, "c": 18.636}, "sites": [["Sm", "4e", 0, 0, 0.1881], ["Fe", "4c", 0, 0.5, 0], ["O", "2a", 0, 0, 0], ["O", "4d", 0, 0.5, 0.25], ["Se", "4e", 0, 0, 0.4014]], "relaxed_in": "r²SCAN", "starting_structure": "a calculated one from the Materials Project"}, "ground_state": {"method": "r²SCAN", "program": "our DFT code", "energy_above_hull_meV_per_atom": 57, "magnetic_order_without_4f_moments": "antiferromagnetic"}, "notes_on_the_results": {"notes": ["Those differ slightly, which adds to the error of any difference between the runs, and can by itself fail a check.", "They are fitted to E = −Σ J e·e over pairs of unit vectors, so a positive J favours parallel spins. There are 5 couplings, out to 9.3 Å, which take in those of longer bonds. Of the couplings, 1 is too small to tell from none, and taken as none. The fit has no separate term for one bond within that reach, at 6.30 Å, so its coupling is either missing or taken in by others. The fit misses the energies by 1.9 meV per spin, where those energies span 54 meV per spin. So large a misfit could hide weak couplings that matter, so the results are rough. The 4f spins of Sm are left out, since those electrons are held in the core. So these results are for the other spins alone. In the real crystal the 4f spins couple to those, which can change the order, its temperature and its magnons, most where the other spins' own couplings are weak.", "All of one atom's couplings add up to: Fe +64.9 meV. In such a sum each counts as positive where it favours this order. In the model, parallel spins lie 43 meV per spin above this order, with the structure held.", "In the model this order is stable against every small turn, so no spiral, canting or other order lies lower.", "In one direction its order has next to no stiffness, since its layers or chains are hardly coupled or since couplings cancel, and a lone layer or chain of such spins never quite orders. So the Monte Carlo's figure is only an estimate: the temperature at which the order spreads across the finite sample that was simulated, or across one of its layers. Whether and where the real crystal orders would depend on its anisotropy and on quantum fluctuations, which are left out.", "The magnons are from linear spin-wave theory without anisotropy. The lowest branch's long waves travel at up to 8.3 km/s. Another branch, with little or no gap, reaches 12 km/s, by the same theory in our own scripts. The second is taken as the magnons' speed.", "The remaining notes are on the crystal's structure and ground state.", "Without a U, the gap in r²SCAN of a compound with moments on an open d shell can be several times too narrow."]}, "run_times": {"this_property": ["Our DFT code, r²SCAN single point, 2 runs (spin-polarised): 24 s (36 atoms, 32 k-points) and 26 s (18 atoms, 80 k-points) on 16 vCPUs (AMD EPYC).", "Our DFT code, r²SCAN single point, 4 runs (spin-polarised): from 18 s (9 atoms, 128 k-points) to 37 s (18 atoms, 75 k-points) on 4 vCPUs (AMD EPYC), summing to 1.7 min.", "Our DFT code, r²SCAN single point, 4 runs (spin-polarised): from 21 s (9 atoms, 128 k-points) to 63 s (18 atoms, 75 k-points) on 4 vCPUs (AMD EPYC), summing to 2.6 min.", "Our DFT code, r²SCAN single point, 3 runs (spin-polarised): from 28 s (18 atoms, 80 k-points) to 52 s (36 atoms, 32 k-points) on 16 vCPUs (AMD EPYC), summing to 1.9 min.", "UppASD, classical Heisenberg Monte Carlo temperature scan with the model's ground state and spin waves (8 spins and 48 couplings per cell, supercells of some thousands of spins): 55 s on 16 vCPUs (AMD EPYC).", "Together these used 75 vCPU-minutes."]}}